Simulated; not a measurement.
{"formula": "NaZnRhF6", "space_group": "P-31c", "property": "electric field gradients and quadrupole couplings", "method": {"name": "r²SCAN", "program": "dft", "known_error": "In our tests on 74 crystals, 83 quadrupole couplings of various elements lay typically 10% from the measured ones, and within 25% four times in five, though small ones can be far off."}, "notes": ["The gradients are for atoms at rest. Vzz is the tensor's principal value of largest size. A coupling is the size of eQVzz/h, for the isotope's tabulated quadrupole moment Q (Stone, IAEA, INDC(NDS)-0833, 2021).", "The remaining notes are on the crystal's structure and ground state.", "In our tests on compounds of Rh, Ir, Pd, Pt or Au with oxygen or a halogen, the gap in r²SCAN was typically 30 to 50% narrower than HSE06's, which may itself be too wide."], "values": {"sites": {"Na": {"Vzz_1e21_V_per_m2": -0.103, "asymmetry": 0.0, "Vzz_axis": "along c", "isotope": "23Na", "quadrupole_coupling_size_MHz": 0.26, "highest_NQR_line_MHz": 0.13}, "Zn": {"Vzz_1e21_V_per_m2": 2.21, "asymmetry": 0.0, "isotope": "67Zn", "quadrupole_coupling_size_MHz": 6.52, "highest_NQR_line_MHz": 1.96}, "Rh": {"Vzz_1e21_V_per_m2": -2.59, "asymmetry": 0.0}, "F": {"Vzz_1e21_V_per_m2": 12.6, "asymmetry": 0.75}}}, "structure": {"cell": {"a": 5.289, "c": 9.59}, "sites": [["Na", "2b", 0, 0, 0], ["Zn", "2c", "1/3", "2/3", 0.25], ["Rh", "2d", "2/3", "1/3", 0.25], ["F", "12i", 0.0077, 0.3582, 0.6394]], "relaxed_in": "r²SCAN", "starting_structure": "a calculated one from the Alexandria database"}, "ground_state": {"method": "r²SCAN", "program": "dft", "energy_above_hull_meV_per_atom": 0, "magnetic_order": "none"}, "run_times": {"this_property": ["r²SCAN single point with electric field gradients (18 atoms, 196 k-points): 21 s on 4 vCPUs (Intel Xeon)."]}}